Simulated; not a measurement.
{"formula": "CaVO2", "space_group": "R-3m", "property": "dielectric response", "method": {"name": "r²SCAN+U (U = 1 eV on V) finite displacements for the vibrations and the Born charges, by forces and Berry phases, and HSE06 perturbation theory for the electronic permittivity, at 0 K, in its magnetic order and averaged over that order's domains", "program": "dft", "known_error": "In our tests of this method on magnetic insulators in which HSE06 gave a value, most of them with a U, the electronic permittivity was typically 5% from the measured one (12 crystals, whose mean errors reached 10%), and the static one typically 7% (15, many measured at room temperature, whose mean errors reached 21%)."}, "notes": ["Perturbation theory here doesn't take r²SCAN with spin, so the electronic permittivity is HSE06's, on the same structure.", "The indices and the reflectance, at normal incidence, hold well below the gap and above the vibrations, and the polarisability is by Clausius and Mossotti's relation. A single permittivity is a mean over directions, and the single index and the reflectance follow from the mean electronic permittivity. The principal indices are listed lowest first, and the birefringence is their spread.", "Tensors have x along a and y in the plane of a and b, and a Born tensor is that of the atom at its site's listed position, with a row for each direction of the field.", "The listed frequencies are harmonic, at Γ and transverse, with each degenerate set given once. Stability away from Γ wasn't calculated.", "The remaining notes are on the crystal's structure and ground state.", "In our tests on oxides, the gap in r²SCAN with a U missed measured ones by 0.5 eV on average, and was about as often too wide as too narrow.", "r²SCAN+U can choose the wrong magnetic order, or give one to a crystal that really has none."], "caution": "The crystal's structure or ground state is in some doubt; see the notes after the results.", "structure": {"cell": {"a": 3.229, "c": 15.419}, "sites": [["Ca", "3a", 0, 0, 0], ["V", "3b", 0, 0, 0.5], ["O", "6c", 0, 0, 0.2422]], "relaxed_in": "r²SCAN+U (U = 1 eV on V)", "starting_structure": "a calculated one from the Open Quantum Materials Database"}, "values": {"static_permittivity": 9.81, "electronic_permittivity": 4.45, "ionic_permittivity": 5.37, "refractive_index": 2.11, "principal_refractive_indices": [2.09, 2.09, 2.144], "birefringence": 0.054, "reflectance_below_the_gap": 0.127, "electronic_polarisability_Å3_per_formula_unit": 5.92, "static_permittivity_tensor": [[9.48, 0, 0], [0, 9.48, 0], [0, 0, 10.5]], "electronic_permittivity_tensor": [[4.37, 0, 0], [0, 4.37, 0], [0, 0, 4.6]], "born_charges_e": [{"site": "Ca", "mean": 2.68, "tensor": [[2.38, 0, 0], [0, 2.38, 0], [0, 0, 3.28]]}, {"site": "V", "mean": 1.51, "tensor": [[1.89, 0, 0], [0, 1.89, 0], [0, 0, 0.74]]}, {"site": "O", "mean": -2.09, "tensor": [[-2.13, 0, 0], [0, -2.13, 0], [0, 0, -2.01]]}], "infrared_active_frequencies_cm-1": [215, 329, 390, 424], "permittivity_that_each_adds": [0.45, 0.48, 1.48, 2.96], "other_optical_frequencies_cm-1": [398, 488], "highest_polar_longitudinal_frequency_cm-1": 605}, "ground_state": {"method": "r²SCAN+U", "program": "dft", "energy_above_hull_meV_per_atom": 26, "magnetic_order": "antiferromagnetic"}, "notes_on_the_results": {"notes": ["Of the 5.37 that the ions add to the mean permittivity, 2.96 comes from the vibration at 424 cm⁻¹ (kinetic energy 74% O and 19% V), 1.48 from that at 390 cm⁻¹ (74% O and 19% V) and 0.48 from that at 329 cm⁻¹ (60% Ca and 40% V). The lowest vibration that adds 0.1 or more is at 215 cm⁻¹ (60% Ca and 40% V), and adds 0.45. The polar vibrations' mean frequency, weighted by what each adds and taken over inverse squares, is 364 cm⁻¹.", "The lowest optical vibration's kinetic energy is 60% Ca and 40% V, and the highest one's 100% O.", "The structure's symmetry forbids piezoelectricity.", "For comparison, the crystal was relaxed again and calculated wholly in PBEsol, with a U of 2.4 eV on V. Its volume there is 1.9% smaller. That gives a mean electronic permittivity of 5.44 and a static one of 11.0, with the lowest vibration at 214 cm⁻¹. That relaxation, and any run in PBEsol with phonons or Berry phases, count in this record's times, but not in its values.", "The remaining notes are on the crystal's structure and ground state.", "The lowest calculated mixture of competing phases rests on the fitted energy of V, with which that metal's compounds are usually off by 0.1 eV for each of its atoms, and seldom by over 0.3. Alloys and other metal-rich compounds of V are left out in r²SCAN+U, and one of them might lower the mixture.", "In rougher runs, whose k-points may differ, another magnetic order has nearly the lowest one's energy, and a gap in r²SCAN+U that is about 0.4 eV narrower.", "A non-collinear magnetic order, of which none was calculated, is likely to be lower.", "In its magnetic order, a distortion strains the crystal by up to 0.4% and shifts atoms by up to 0.03 Å, which is averaged out in the structure that is given."]}, "run_times": {"this_property": ["r²SCAN+U finite-difference Γ-point phonons with their ground state (16 atoms, 90 k-points, spin-polarised): 8.0 min on 16 vCPUs (AMD EPYC).", "r²SCAN+U single point with Berry-phase polarisation, 13 runs (16 atoms, 150 k-points, spin-polarised): 41 to 89 s each on 16 vCPUs (AMD EPYC), summing to 16 min.", "HSE06 single point (16 atoms, 24 k-points, spin-polarised): 27 s on 16 vCPUs (AMD EPYC).", "HSE06 DFPT permittivity and Born charges with their ground state (16 atoms, 24 k-points, spin-polarised): 10 min on 16 vCPUs (AMD EPYC).", "PBEsol+U single point (16 atoms, 48 k-points, spin-polarised): 8 s on 4 vCPUs (AMD EPYC).", "PBEsol+U single point (16 atoms, 192 k-points, spin-polarised): 8 s on 16 vCPUs (AMD EPYC).", "PBEsol+U relaxation (16 atoms, 48 k-points, spin-polarised, 6 steps): 5 s on 16 vCPUs (AMD EPYC).", "PBEsol+U single point with band energies, 3 runs (16 atoms, 192 k-points, spin-polarised): from 8 s (bands at 31 k-points) to 17 s (bands at 122 k-points) on 16 vCPUs (AMD EPYC), summing to 35 s.", "PBEsol+U DFPT Γ-point phonons, permittivity and Born charges with their ground state (16 atoms, 90 k-points, 144-point k-mesh for the field's response in a reduced basis, spin-polarised): 7.7 min on 16 vCPUs (AMD EPYC).", "Together these used 11 vCPU-hours."]}}